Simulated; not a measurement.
{"formula": "SrCu6Ga4", "space_group": "P-6m2", "property": "Bader charges", "method": {"name": "r²SCAN, with Bader's analysis of the density", "program": "our DFT code", "known_error": "In our tests on over 100 crystals, our DFT code's and VASP's mean charges of an element differed by 0.01 e in the median, and by about 0.3 e at most, in perchlorates, where our DFT code's match a calculation with all the electrons."}, "notes": ["Sites are numbered by element in the order of the structure's list, and are given only where an element's atoms differ by 0.05 e or more.", "A Bader charge is not an oxidation state: in a salt it's usually smaller, and in an alloy it also counts how the atoms share the space.", "Our own script averages the atoms' charges, and gives any maximum of the density on a bond between two like atoms of a non-metal or metalloid to those atoms.", "Electrons between the atoms, as in an electride, count as an atom's unless the density has a maximum there."], "structure": {"cell": {"a": 6.914, "c": 4.089}, "sites": [["Sr", "1a", 0, 0, 0], ["Cu", "3j", 0.5407, 0.4593, 0], ["Cu", "3k", 0.2119, 0.7881, 0.5], ["Ga", "1c", "1/3", "2/3", 0], ["Ga", "3k", 0.7999, 0.2001, 0.5]], "relaxed_in": "r²SCAN", "starting_structure": "a calculated one from the Alexandria database"}, "values": {"mean_charges_e": {"Sr": 1.34, "Cu": -0.19, "Ga": -0.05}, "charges_of_unlike_sites_e": {"Cu1": -0.17, "Cu2": -0.22, "Ga1": 0.07, "Ga2": -0.09}, "mean_basin_volumes_Å3": {"Sr": 17.6, "Cu": 14.6, "Ga": 16.1}}, "ground_state": {"method": "r²SCAN", "program": "our DFT code", "energy_above_hull_meV_per_atom": 86, "magnetic_order": "none"}, "run_times": {"this_property": ["Our DFT code, r²SCAN single point with Bader charges (11 atoms, 588 k-points): 59 s on 4 vCPUs (Intel Xeon)."]}}